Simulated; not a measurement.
{"film": "amorphous In–Zn oxide (In:Zn = 1:1)", "defect": "an oxygen vacancy", "method": "Plane-wave PAW DFT in VASP 6.6.1, with the potentials In_d, Ga_d_GW, Zn, O and H, at 450 eV, in a periodic amorphous cell of about 72 metal atoms, made self-consistent at the one k-point (¼, ¼, ¼). Each run begins with a rough one in PBEsol, which in a charged cell gives a BRMIX warning, as it starts from neutral atoms. Every run is a single point at a structure that r²SCAN relaxed in our DFT code, in a cell that a learned potential had quenched. A defect's structure is a minimum from a search about one site. It needn't be the lowest there, nor its charge the stable one. The cell has one defect for about 100 O, and a uniform background cancels any charge. Its O are matched to the perfect film's by the least movement, which also names any vacant site, and a distance from the defect is from the nearest of that site and its H. The O K edge is the absorption of X-rays by one O's 1s electron, in the dipole approximation, as the mean of three polarisations. The cell is made self-consistent, without spin, with a whole 1s electron or half of one taken from that O and from the cell, in the meta-GGA r²SCAN or LAK. With that density held, the empty levels are found at four special k-points. A line's energy is its level, plus the cost in total energy of the whole hole in the same functional, plus one constant for each method, which puts crystalline ZnO's highest peak at 537.6 eV, the median of seven published spectra, which span 1.1 eV. Lines are Gaussians, 1 eV wide at half height, and there are no vibrations or excitations of a second electron. Everything is for 528 to 548 eV. The edge is where the cross-section first reaches 0.25 Mb, the mean energy is weighted by it, and a peak is a maximum that stands out by 3% of the highest. An initial-state shift is the depth of r²SCAN's 1s level with no hole, less the mean in the perfect cell. For that, the levels of the half of the atoms that lie furthest from the defect are aligned with the perfect cell's. The O is the hydroxyl's, or at a vacancy the one within 4 Å whose level the vacancy changes most, up or down. It's compared with the O at the same site of the perfect film. A film's spectrum would be the mean over all its O. In, Ga and Zn count as bonded to O within 2.65, 2.35 and 2.5 Å, and to H within 2.45, 2.2 and 2.25, and H to O within 1.3.", "film's_making": "The film is modelled by 7 cubic, periodic and stoichiometric cells of 162 atoms, with no surface and no hydrogen of their own. A learned potential cooled each from a melt, at 10 K/ps from 1,900 to 700 K, at no pressure. 5 more of this film's cells were dropped for beginning to crystallise. r²SCAN relaxed the cells to zero pressure, though a cube keeps a shear stress of about 1 GPa, and aged them: it put a vacancy (neutral, and +2) or a proton at each O, or a hydride beside each metal atom, relaxed, undid that and relaxed again, and kept any form that was over 0.04 eV lower with no O–O or metal–metal bond. A wider search can still find lower ones. A sputtered or ALD film isn't made so, and its structure may differ.", "known_errors": "At three sites in r²SCAN with a whole hole, a 3×3×3 mesh in place of the four k-points changed the cross-section by 1% on average, and moved the edge and peaks by at most 0.1 eV, though a faint peak can come or go. No larger cell was tried, and no second code has repeated a spectrum.", "lab_check": "Six measured peaks of crystalline β-Ga₂O₃, In₂O₃ and Mg(OH)₂ were compared with our nearest ones. On the scale that we had fixed beforehand, from the highest peaks of ZnO and MgO, r²SCAN's with a whole hole were 1.0 eV off on average, or 30% of the peaks' spacing, which misses our bar of 15%. That matched different peaks of MgO, so after seeing the spectra we set the scale here on ZnO alone. On it the miss is 0.5 eV (15%) with a whole hole in either functional, which is no fresh test. Half a hole does as well on the oxides, but gives no separate first peak in the hydroxide. The heights weren't checked, and we found no measured spectrum of a film like these or of a defect.", "series": "O K edges: oxygen vacancies in amorphous In–Zn oxide (In:Zn = 1:1)", "cell": {"name": "cell 7, site 131", "atoms_with_no_defect": "In36 Zn36 O90", "side_Å": 12.81, "film's_density_g/cm³": 6.32}, "charge": "0", "metals_about_the_vacant_site_in_the_perfect_film": "In3Zn", "atoms_within_4_Å_of_the_defect_or_described_below,_by_their_numbers_in_this_cell,_xyz_in_Å": "the vacant site: 0.00 0.00 0.00; Zn 40: -1.11 1.13 0.28; In 5: 0.83 -0.11 1.78; In 28: -1.03 -0.77 -1.56; O 109: 2.51 0.22 0.33; O 100: 0.53 0.13 -2.80; In 24: 2.24 0.65 -1.68; O 126: 1.23 -2.25 1.36; O 145: -2.49 0.92 -1.22; In 25: -0.61 -2.93 0.60; O 114: 0.03 -2.67 -1.48; O 121: -2.66 0.82 1.43; O 153: -0.64 3.05 0.39; O 113: -2.45 -2.20 -0.30; Zn 57: 2.82 -1.71 0.23; O 157: -0.37 0.77 3.37; O 134: 1.94 2.67 -1.36; O 86: 1.86 2.27 2.07; O 117: -1.69 -2.18 2.31; O 135: 2.76 -1.59 -1.74; In 3: 1.46 3.42 0.45; In 10: -3.38 -1.21 1.42; O 78: 2.57 -0.22 2.98", "about_this_form": ["In r²SCAN this form's highest filled level lies 0.3 to 0.7 eV under the conduction edge. "], "O": "atom 109", "is": "the most changed O within 4 Å", "neighbours_(and_how_many_O_each_metal_has)": "Zn at 1.95 Å (4 O), In at 2.07 Å (5 O), In at 2.14 Å (6 O), In at 2.25 Å (5 O)", "from_the_defect_Å": 2.55, "in_the_perfect_film": "Zn at 1.93 Å (4 O), In at 2.07 Å (6 O), In at 2.08 Å (6 O), In at 2.29 Å (6 O)", "moved_from_there_Å": 0.23, "initial-state_shift_in_r²SCAN_eV": 0.12, "of_which_the_change_from_the_perfect_film_eV": 0.33, "absorption_in_the_perfect_film": {"cross-section_in_Mb_at_every_0.5_eV_from_528_eV": {"r²SCAN, whole hole": "0.00 0.00 0.00 0.00 0.00 0.02 0.06 0.13 0.24 0.43 0.67 0.72 0.63 0.60 0.64 0.66 0.70 0.86 1.11 1.13 0.98 0.78 0.61 0.61 0.63 0.58 0.54 0.51 0.53 0.52 0.41 0.35 0.35 0.33 0.30 0.30 0.29 0.28 0.30 0.32 0.32", "r²SCAN, half a hole": "0.00 0.00 0.00 0.01 0.02 0.06 0.11 0.18 0.28 0.47 0.65 0.68 0.64 0.61 0.57 0.59 0.70 0.94 1.16 1.23 1.18 0.97 0.84 0.84 0.80 0.72 0.66 0.69 0.75 0.64 0.52 0.48 0.44 0.39 0.38 0.36 0.34 0.35 0.36 0.36 0.35", "LAK, whole hole": "0.00 0.00 0.00 0.00 0.01 0.02 0.06 0.14 0.24 0.43 0.65 0.69 0.61 0.60 0.62 0.64 0.69 0.87 1.11 1.09 0.91 0.73 0.57 0.56 0.59 0.56 0.52 0.49 0.52 0.52 0.41 0.35 0.34 0.33 0.30 0.30 0.29 0.28 0.30 0.31 0.31"}, "peaks_in_eV_(and_Mb)": {"r²SCAN, whole hole": "533.3 (0.73), 537.3 (1.16), 539.9 (0.63), 542.2 (0.55)", "r²SCAN, half a hole": "533.3 (0.68), 537.6 (1.23), 541.9 (0.75)", "LAK, whole hole": "533.3 (0.70), 537.2 (1.14), 539.9 (0.59), 542.3 (0.54)"}, "edge_eV": {"r²SCAN, whole hole": 532.03, "r²SCAN, half a hole": 531.87, "LAK, whole hole": 532.02}, "mean_energy_eV": {"r²SCAN, whole hole": 538.71, "r²SCAN, half a hole": 538.98, "LAK, whole hole": 538.71}}, "absorption_with_the_defect": {"cross-section_in_Mb_at_every_0.5_eV_from_528_eV": {"r²SCAN, whole hole": "0.00 0.00 0.00 0.00 0.01 0.05 0.13 0.22 0.31 0.43 0.56 0.59 0.60 0.77 0.88 0.82 0.79 0.89 1.05 1.02 0.78 0.58 0.49 0.49 0.54 0.53 0.50 0.47 0.44 0.48 0.47 0.39 0.34 0.33 0.33 0.36 0.38 0.38 0.40 0.41 0.38", "r²SCAN, half a hole": "0.00 0.00 0.00 0.02 0.06 0.14 0.22 0.26 0.33 0.43 0.53 0.57 0.67 0.84 0.86 0.80 0.85 1.01 1.21 1.20 0.97 0.75 0.65 0.66 0.67 0.64 0.59 0.57 0.63 0.64 0.55 0.46 0.41 0.39 0.41 0.43 0.43 0.46 0.46 0.44 0.42", "LAK, whole hole": "0.00 0.00 0.00 0.00 0.02 0.06 0.14 0.22 0.31 0.42 0.56 0.58 0.61 0.77 0.84 0.79 0.78 0.88 1.04 0.97 0.71 0.54 0.46 0.45 0.50 0.51 0.49 0.46 0.43 0.47 0.47 0.40 0.34 0.32 0.33 0.36 0.38 0.37 0.40 0.39 0.36"}, "peaks_in_eV_(and_Mb)": {"r²SCAN, whole hole": "535.0 (0.88), 537.2 (1.08), 540.2 (0.54), 542.7 (0.49), 547.2 (0.41)", "r²SCAN, half a hole": "534.8 (0.87), 537.2 (1.24), 542.3 (0.65), 546.8 (0.47)", "LAK, whole hole": "534.9 (0.85), 537.1 (1.05), 540.2 (0.51), 542.7 (0.48), 547.2 (0.41)"}, "edge_eV": {"r²SCAN, whole hole": 531.68, "r²SCAN, half a hole": 531.35, "LAK, whole hole": 531.68}, "mean_energy_eV": {"r²SCAN, whole hole": 538.74, "r²SCAN, half a hole": 538.87, "LAK, whole hole": 538.74}}, "change_from_the_perfect_film_eV": {"edge": {"r²SCAN, whole hole": -0.35, "r²SCAN, half a hole": -0.51, "LAK, whole hole": -0.35}, "mean energy": {"r²SCAN, whole hole": 0.03, "r²SCAN, half a hole": -0.11, "LAK, whole hole": 0.03}}, "run_times": ["r²SCAN ground state, with core levels and field gradients, in VASP, 2 runs (161 to 162 atoms): 516 to 746 s each on 16 vCPUs (AMD EPYC, Intel Xeon).", "r²SCAN single point with a core hole, and its absorption at that density, in VASP, 2 runs (161 to 162 atoms): 1,855 to 2,168 s each on 16 vCPUs (AMD EPYC, Intel Xeon).", "r²SCAN single point with half a core hole, and its absorption at that density, in VASP, 2 runs (161 to 162 atoms): 1,917 to 2,818 s each on 16 vCPUs (AMD EPYC).", "LAK single point with a core hole, and its absorption at that density, in VASP, 2 runs (161 to 162 atoms): 2,601 to 2,922 s each on 16 vCPUs (AMD EPYC).", "LAK ground state, with core levels and field gradients, in VASP, 2 runs (161 to 162 atoms): 823 to 999 s each on 16 vCPUs (AMD EPYC, Intel Xeon)."]}